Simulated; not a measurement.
{"formula": "MgS2O7", "space_group": "P-1", "property": "large polarons", "method": {"name": "r²SCAN, by Fröhlich's model and Feynman's solution of it, from the band masses, the Born charges and the vibrations at Γ", "program": "dft", "known_error": "In our tests on six simple semiconductors and halides, the electrons' coupling lay within 20% of the value that follows from measurements in five (listed by Devreese, arXiv:cond-mat/0004497) and was half of it in CuCl (whose measured phonon we took from memory), and holes, edges of d or f bands and compounds of Pb, Bi or Po weren't tested."}, "notes": ["Masses are in electron masses, at the polar phonons' energy from each band edge, and α is the Fröhlich coupling. The model leaves out short-range forces, which can trap a carrier whatever its α.", "The remaining notes are on the crystal's structure and ground state.", "The gap in r²SCAN is typically 20 to 30% too narrow, by our tests."], "caution": "Some of these results are doubtful; see the notes after them.", "structure": {"cell": {"a": 4.911, "b": 6.982, "c": 8.237, "alpha": 92.44, "beta": 94.7, "gamma": 105.99}, "sites": [["Mg", "1a", 0, 0, 0], ["Mg", "1h", 0.5, 0.5, 0.5], ["S", "2i", 0.0043, 0.643, 0.2662], ["S", "2i", 0.3685, 0.7505, 0.811], ["O", "2i", 0.0884, 0.8077, 0.1646], ["O", "2i", 0.1578, 0.3212, 0.6025], ["O", "2i", 0.1584, 0.8591, 0.8199], ["O", "2i", 0.2169, 0.5243, 0.8622], ["O", "2i", 0.2328, 0.558, 0.3148], ["O", "2i", 0.3974, 0.1893, 0.063], ["O", "2i", 0.4467, 0.7294, 0.647]], "relaxed_in": "r²SCAN", "starting_structure": "a calculated one from the Materials Project"}, "values": {"electron_frohlich_coupling": 2.49, "electron_polaron_binding_meV": 188, "electron_polaron_mass_m_e": 1.0, "hole_frohlich_coupling": 11.8, "hole_polaron_binding_meV": null, "hole_polaron_mass_m_e": null, "mean_longitudinal_polar_phonon_meV": 73}, "ground_state": {"method": "r²SCAN", "program": "dft", "energy_above_hull_meV_per_atom": 0, "magnetic_order": "none"}, "notes_on_the_results": {"notes": ["ε∞ is 2.23 and ε₀ is 4.42, and 1/ε∞ − 1/ε₀, as a mean over directions, is 0.220. The longitudinal polar modes that screen most lie between 40 and 170 meV. One mean stands for them only roughly.", "Electrons, at Γ: the conductivity mass is 0.63, and α uses ⟨√m⟩² = 0.63. Summed over the polar modes, α is 2.49, and with a mean phonon of 73 meV the length √(ħ/2mω) is 9.1 Å. The polaron is bound by 188 meV, and its mass is 1.0.", "Holes, at Γ: the conductivity mass is 11, and α uses ⟨√m⟩² = 14. Summed over the polar modes, α is 11.75, and with a mean phonon of 73 meV the length √(ħ/2mω) is 1.9 Å. The polaron is bound by 1290 meV, and its mass is 7900. With the band's anisotropy, the coupling is taken to add to the polaron's mass as α = 14.61 would in a round band. By direction and band, the masses run from about 5.4 to 35 or more, so one mass stands for them only roughly. The polaron's binding and mass count as no value, since so strongly coupled a carrier may well trap itself and hop, which a large polaron's model doesn't describe."]}, "run_times": {"this_property": ["r²SCAN DFPT Γ-point phonons, permittivity and Born charges with their ground state (20 atoms, 40 k-points): 5.7 min on 16 vCPUs (AMD EPYC).", "r²SCAN single point with band energies (20 atoms, 40 k-points, bands at 189 k-points): 12 s on 16 vCPUs (AMD EPYC).", "Together these used 94 vCPU-minutes."]}}